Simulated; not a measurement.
{"formula": "BaCO3", "space_group": "Pmmn", "property": "point defect", "of": {"defect": "Ho on Ba's site"}, "method": {"name": "r²SCAN supercell at one k-point, searched from several starting structures in PBEsol, corrected for its size, and set against HSE06's band edges, with the 4f electrons of Ho held in the core, as many as Ho³⁺ has", "program": "VASP 6.6.1, with our DFT code for the band edges and the permittivity, and pydefect 0.10.1 for the correction", "known_error": "This sort of defect wasn't checked systematically, but donors' levels deeper than 0.1 eV were 0.4 eV from measured ones on average, and anion vacancies' 0.6 eV; any level at which the 4f shell of Ho gains or loses an electron is missing, and so is any charge that needs one; formation energies were 0.5 eV off for Schottky and Frenkel pairs, nearly all in halides, and a like calculation of neutral oxygen vacancies was 0.8 eV off."}, "notes": ["Charges from +1 to −1 were calculated, in a supercell of 80 atoms whose images lie 10.8 Å apart. There, at one mean-value k-point, away from Γ, VASP relaxed twelve defect structures with PBEsol, and then, with r²SCAN, the best at each charge that the defect held. A relaxation stops, often at its first step in the second functional, once it is predicted to gain under 4 meV more in the first or 8 meV in the second, and that gain is counted. One that runs out of steps may have up to 50 meV left. The size correction (after Kumagai and Oba) uses a static permittivity of 10.7 to 15.8 by axis.", "This Ho has its usual valence at a charge of +1, so at −1 the last electrons may be trapped on the host's atoms beside it. Only the nearest neighbours are listed, so longer bonds may be left out.", "The remaining notes are on the crystal's structure and ground state.", "The gap in r²SCAN is typically 20 to 30% too narrow, by our tests."], "caution": "Some of these results are doubtful; see the notes after them.", "values": {"stable_charges": null, "transition_levels": null, "formation_energy_with_fermi_level_at_valence_band_top_eV": null, "formation_energy_with_fermi_level_in_mid_gap_eV": null}, "structure": {"origin_choice": 2, "cell": {"a": 5.188, "b": 5.539, "c": 4.627}, "sites": [["Ba", "2a", 0.25, 0.25, 0.1226], ["C", "2b", 0.25, 0.75, 0.4952], ["O", "2b", 0.25, 0.75, 0.216], ["O", "4e", 0.25, 0.5486, 0.6342]], "relaxed_in": "r²SCAN", "starting_structure": "a calculated one from the Materials Cloud three-dimensional crystals database, as copied in the data set Massive Atomic Diversity"}, "ground_state": {"method": "r²SCAN", "program": "our DFT code", "energy_above_hull_meV_per_atom": 47, "magnetic_order": "none"}, "notes_on_the_results": {"notes": ["The band edges are HSE06's, by our DFT code, 6.5 eV apart. Aligned by the mean electrostatic potential, HSE06's valence-band top lies 0.89 eV below r²SCAN's, and its conduction-band bottom 0.40 eV above r²SCAN's, whose gap is 5.19 eV with the supercell's settings. Unless it is said below, a deep level stays put while those edges move, so its depth changes by that edge's shift.", "The defect's levels aren't settled, since at a charge of −1 a run didn't finish or didn't settle.", "The study goes on without counting those runs of the defect, so none of the numbers below is settled. As the Fermi level rises through the gap, the defect's charge goes from +1 to −1. (+1/−1) lies 4.71 eV above the valence-band top and 1.76 eV below the conduction-band bottom. It takes more than one electron at once (negative U), and there the charge 0 lies 0.14 eV higher. A missing state could only deepen the donor level.", "At a charge of +1, it has 8 O at 2.32 to 2.83 Å and 3 C at 2.97 to 3.29 Å, where Ba had 12 O at 2.80 to 3.04 Å and 4 C at 3.14 to 3.26 Å (of which 1 C is now 3.89 Å away and 4 O are now 3.34 to 3.79 Å away), and lies 0.7 Å off the site. At a charge of −1, it has 3 C at 2.14 to 2.94 Å and 7 O at 2.39 to 2.68 Å, where Ba had 12 O at 2.80 to 3.04 Å and 4 C at 3.14 to 3.26 Å (of which 1 C is now 3.46 Å away and 5 O are now 3.47 to 4.12 Å away), and lies 0.9 Å off the site.", "Formation energy, not settled: 2.25 eV with the Fermi level in mid-gap (−0.99 eV at the valence-band top and 1.96 eV at the conduction-band bottom), under the conditions of growth that favour the defect most, with chemical potentials, counted from the elements at 0 K, of −6.46 eV for Ho and −4.88 eV for Ba, in equilibrium with elemental C, solid Ho₂(CO₃)₃ (structure by analogy) and solid Ho₂O₂(CO₃) (structure by analogy). Where the energy is below zero, the defect would form until it had moved the Fermi level.", "At a charge of −1 the defect can capture a hole from the valence-band top, which frees 4.57 eV. Its luminescence isn't settled, since its levels aren't, so these numbers are only for information. The atoms then move, by 4.2 amu^½ Å in mass-weighted distance, and give 1.65 eV to phonons, so the emission peaks at 2.92 eV. Of that relaxation, 0.42 eV is the correction for the cell's size, mostly for the ions' polarisation beyond it. The motion and its forces are only those within the cell. By the forces that set off that motion, the phonons' mean energy is 97 meV, and so the Huang–Rhys factor is 17. That makes the band 0.94 eV wide at half its height in the cold, and 0.97 eV at 300 K. The two states' parabolas cross 1.3 eV up, which is the classical barrier to capture without light. Any error in HSE06's gap passes into these energies. This capture is at the level (0/−1), 4.57 eV above the valence-band top and 1.90 eV below the conduction-band bottom. That isn't among the levels above, since the state at a charge of 0 misses being stable by 0.14 eV where it comes nearest. In that state, with one unpaired electron and 67% of the atoms' spin on one Ho and one C, it has 3 C at 2.30 to 2.87 Å and 7 O at 2.37 to 2.53 Å, where Ba had 12 O at 2.80 to 3.04 Å and 4 C at 3.14 to 3.26 Å (of which 1 C is now 3.47 Å away and 5 O are now 3.36 to 4.07 Å away), and lies 0.8 Å off the site.", "At a charge of −1 at least one starting structure didn't settle, or rearranged the whole cell, and is left out. The 4f electrons of Ho are held in the core, so any band edge, level or trapping that they would bring is left out.", "The remaining notes are on the crystal's structure and ground state.", "The crystal lies 47 meV per atom above another structure of this formula, a measured one (COD 9013804) in space group Pnma."]}, "run_times": {"this_property": ["Our DFT code, r²SCAN single point (10 atoms, 72 k-points): 6 s on 4 vCPUs (AMD EPYC).", "Our DFT code, HSE06 single point with band energies (10 atoms, 36 k-points, bands at 4 k-points): 25 s on 16 vCPUs (AMD EPYC).", "Our DFT code, r²SCAN single point with band energies (10 atoms, 192 k-points, bands at 4 k-points): 10 s on 4 vCPUs (AMD EPYC).", "Our DFT code, r²SCAN DFPT Γ-point phonons, permittivity and Born charges with their ground state (10 atoms, 72 k-points, further k-points of its own for the field's response): 20 s on 16 vCPUs (AMD EPYC).", "pydefect, finite-size charge corrections, 14 runs: 2 to 3 s each on 4 vCPUs (AMD EPYC), summing to 30 s.", "Its runs, timed or not, include those on the perfect crystal, and any on an element, but not those behind its hull of competing phases."]}}